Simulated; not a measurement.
{"formula": "PbHfO3", "space_group": "Pbam", "property": "the electronic and static permittivities, Born charges and optical vibrations at Γ", "method": {"name": "the dielectric response, starting from the crystal as relaxed in r²SCAN", "program": "our DFT code", "run_in": "r²SCAN", "as_run": ["Our DFT code calculated the response to a field and the vibrations at Γ by perturbation theory in r²SCAN, for the relaxed crystal."], "by_quantity": ["birefringence: r²SCAN, of the electrons alone, at long wavelengths; in size", "refractive index: r²SCAN, of the electrons alone, at long wavelengths"], "in_general": "Perturbation theory gives the electronic permittivity and, except in most magnets, the Born charges. Where it can't take the ground state's functional, another stands in. Harmonic vibrations give the ions' part. Against measurements, r²SCAN's electronic permittivity was typically 5% off (HSE06's 2%), at worst 31% high or 66% low, and the top frequency 3%. Across 120 crystals, r²SCAN's static permittivity was typically 4% off below 20, and 21% above. Our DFT code gives the electrons' response and force constants. A repeat uses VASP. Our own scripts take slopes where runs give only forces or Berry phases, impose symmetry and sum rules, find the modes, and apply Gonze and Lee's formulas."}, "notes": ["Our DFT code calculated the response to a field and the vibrations at Γ by perturbation theory in r²SCAN, for the relaxed crystal."], "structure": {"cell": {"a": 5.87, "b": 11.734, "c": 8.187}, "sites": [["Pb", "4g", 0.2062, 0.1301, 0], ["Pb", "4h", 0.1994, 0.1246, 0.5], ["Hf", "8i", 0.2413, 0.3762, 0.2504], ["O", "4e", 0, 0, 0.2927], ["O", "4f", 0, 0.5, 0.2683], ["O", "4g", 0.2039, 0.9017, 0], ["O", "4h", 0.2273, 0.8465, 0.5], ["O", "8i", 0.0286, 0.2394, 0.2221]], "relaxed_in": "r²SCAN", "starting_structure": "a measured one from the Crystallography Open Database"}, "values": {"electronic_permittivity": 5.54, "static_permittivity": 96.5, "refractive_index": 2.353, "birefringence": 0.042, "lowest_optical_vibration_at_Γ_in_cm⁻¹": 29, "highest_vibration_at_Γ_without_the_longitudinal_shift_in_cm⁻¹": 800, "highest_vibration_at_Γ_with_the_longitudinal_shift_in_cm⁻¹": 800}, "notes_on_the_results": {"notes": ["Electronic permittivity ε∞, with the ions held: 5.43 along a, 5.63 along b and 5.55 along c, with a mean of 5.54. Well below the gap and above the vibrations, the mean gives a refractive index of 2.353, and the birefringence is 0.042.", "Born charges in e, as means over directions, with their range over an element's sites: Pb +3.45 to +3.55, Hf +5.62, O −3.10 to −3.03.", "Static permittivity, with the ions free and the cell held: 46.9 along a, 141 along b and 102 along c, with a mean of 96.5. Of the 90.9 that the ions add to the mean, 24.1 comes from the vibration at 59 cm⁻¹ (kinetic energy 47% Pb, 31% O and 22% Hf), 21.6 from that at 43 cm⁻¹ (78% Pb and 14% O) and 8.39 from that at 52 cm⁻¹ (75% Pb and 15% Hf). The lowest vibration that adds 0.1 or more is at 34 cm⁻¹ (69% Pb and 29% O), and adds 0.33. The polar vibrations' mean frequency, weighted by what each adds and taken over inverse squares, is 60 cm⁻¹.", "Optical vibrations at Γ, without the longitudinal shift, run from 29 to 800 cm⁻¹, and number 117. The lowest one's kinetic energy is 83% Pb and 11% O, and the highest one's 100% O. With the field that a long polar wave brings, the polar vibrations reach 776 cm⁻¹ at most, so the highest frequency is still the 800 of one that isn't polar."]}, "run_times": {"this_calculation": ["Our DFT code, r²SCAN DFPT Γ-point phonons, permittivity and Born charges with their ground state (40 atoms, 16 k-points, 256-point k-mesh for the field's response in a reduced basis): 79 min on 16 vCPUs (Intel Xeon)."]}}